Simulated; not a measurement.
{"formula": "Bi8Te9", "space_group": "R-3m", "property": "core-level shift in X-ray photoemission", "of": {"line": "Te 3d", "reference": "NiTe₂, in space group 164"}, "method": {"name": "r²SCAN without spin–orbit coupling, with a core electron lifted to the Fermi level on one atom in a supercell of 272 atoms, and the valence electrons relaxed (ΔSCF). Our own script subtracts the reference crystal's result", "program": "VASP 6.6.1", "known_error": "In our tests on 43 lines of metals it missed the measured shifts by 0.3 eV on average, and Pd's and Pt's in intermetallics were about 0.6 too high."}, "notes": ["The sites of Te are numbered as the structure lists them, and a value without a site is the mean over its atoms.", "A positive shift is a higher binding energy than the reference's. The initial-state part is from the level's depth in the ground state, and the screening part is positive where the hole is screened less well than in the reference. Satellites, vibrations and surfaces are left out.", "The level's depth is from the crystal's own cell, and the screening part from two runs of the supercell with the same settings, with the hole and without. There the hole's atom is a species of its own, and the others may have softer PAW files.", "The reference was calculated at its measured structure."], "caution": "The crystal's structure or ground state is in some doubt; see the notes after the results.", "values": {"binding_energy_from_the_fermi_level_eV": 572.81, "binding_energy_shift_eV": 0.19, "initial_state_part_eV": -0.23, "screening_part_eV": 0.42, "binding_energy_from_the_fermi_level_by_site_eV": {"Te1": 572.69, "Te2": 572.84, "Te3": 572.73, "Te4": 572.82, "Te5": 572.91}, "binding_energy_shift_by_site_eV": {"Te1": 0.07, "Te2": 0.22, "Te3": 0.11, "Te4": 0.2, "Te5": 0.29}, "initial_state_part_by_site_eV": {"Te1": -0.42, "Te2": -0.16, "Te3": -0.36, "Te4": -0.19, "Te5": -0.12}, "screening_part_by_site_eV": {"Te1": 0.48, "Te2": 0.38, "Te3": 0.47, "Te4": 0.39, "Te5": 0.41}, "counted_from": "the Fermi level", "reference_counted_from": "the Fermi level"}, "structure": {"cell": {"a": 4.414, "c": 105.661}, "sites": [["Bi", "6c", 0, 0, 0.1176], ["Bi", "6c", 0, 0, 0.1745], ["Bi", "6c", 0, 0, 0.3526], ["Bi", "6c", 0, 0, 0.4126], ["Te", "3a", 0, 0, 0], ["Te", "6c", 0, 0, 0.0632], ["Te", "6c", 0, 0, 0.2348], ["Te", "6c", 0, 0, 0.298], ["Te", "6c", 0, 0, 0.4672]], "relaxed_in": "r²SCAN+rVV10", "starting_structure": "a calculated one from the Materials Project"}, "ground_state": {"method": "r²SCAN+rVV10", "program": "our DFT code", "energy_above_hull_meV_per_atom": 1, "magnetic_order": "none"}, "notes_on_the_results": {"notes": ["The supercell has few carriers with which to screen the hole at Te3, and its Fermi level rises by 0.2 eV, so the energy may be too high by up to that much.", "The remaining notes are on the crystal's structure and ground state.", "The ground state's bands, in r²SCAN+rVV10, touch or overlap only slightly, and that functional can close a real gap.", "Spin–orbit coupling takes the ground state's density of states at the Fermi level from 0.01 to 0.07 per eV per atom."]}, "run_times": {"this_property": ["VASP, r²SCAN ground state with its core levels, 2 runs: 87 s (3 atoms, 3,757 k-points) and 9.9 min (17 atoms, 169 k-points) on 16 vCPUs (AMD EPYC).", "VASP, r²SCAN ΔSCF core-level binding energy from a ground state and a core-hole run, 3 runs: from 10 min (54 atoms, 25 k-points) to 5.8 h (272 atoms, 4 k-points) on 16 vCPUs, summing to 11 h.", "VASP, r²SCAN ΔSCF core-level binding energy from a ground state and a core-hole run, 3 runs (272 atoms, 4 k-points): 4.6 to 6.7 h each on 32 vCPUs (AMD EPYC), summing to 17 h.", "Together these used 719 vCPU-hours.", "Its runs, timed or not, include those on its reference."]}}